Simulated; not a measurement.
{"formula": "RbGaCl3", "space_group": "P2_1/c", "property": "electric field gradients and quadrupole couplings", "method": {"name": "r²SCAN+rVV10", "program": "dft", "known_error": "In our tests on 74 crystals, 83 quadrupole couplings of various elements lay typically 10% from the measured ones, and within 25% four times in five, though small ones can be far off."}, "notes": ["The gradients are for atoms at rest. Vzz is the tensor's principal value of largest size. A coupling is the size of eQVzz/h, for the isotope's tabulated quadrupole moment Q (Stone, IAEA, INDC(NDS)-0833, 2021). A site's number counts its element's sites in the structure's order.", "The remaining notes are on the crystal's structure and ground state.", "The gap of a halide in r²SCAN+rVV10 is typically 25 to 35% too narrow, by our tests."], "caution": "Some of these results are doubtful; see the notes after them.", "values": {"sites": {"Rb": {"Vzz_1e21_V_per_m2": 2.5, "asymmetry": 0.96, "isotope": "87Rb", "quadrupole_coupling_size_MHz": 8.07, "highest_NQR_line_MHz": 4.61}, "Ga": {"Vzz_1e21_V_per_m2": -9.49, "asymmetry": 0.28, "isotope": "69Ga", "quadrupole_coupling_size_MHz": 39.2, "highest_NQR_line_MHz": 19.9}, "Cl1": {"Vzz_1e21_V_per_m2": 13.3, "asymmetry": 0.1, "Vzz_axis": "towards a neighbouring Ga", "isotope": "35Cl", "quadrupole_coupling_size_MHz": 26.3, "highest_NQR_line_MHz": 13.2}, "Cl2": {"Vzz_1e21_V_per_m2": 13.8, "asymmetry": 0.14, "Vzz_axis": "towards a neighbouring Ga", "isotope": "35Cl", "quadrupole_coupling_size_MHz": 27.4, "highest_NQR_line_MHz": 13.7}, "Cl3": {"Vzz_1e21_V_per_m2": 14.1, "asymmetry": 0.14, "Vzz_axis": "towards a neighbouring Ga", "isotope": "35Cl", "quadrupole_coupling_size_MHz": 27.8, "highest_NQR_line_MHz": 14.0}}}, "structure": {"cell": {"a": 7.102, "b": 8.535, "c": 12.013, "beta": 122.09}, "sites": [["Rb", "4e", 0.1917, 0.1328, 0.2458], ["Ga", "4e", 0.1344, 0.5976, 0.0633], ["Cl", "4e", 0.0361, 0.185, 0.9256], ["Cl", "4e", 0.319, 0.6831, 0.9719], ["Cl", "4e", 0.3763, 0.5226, 0.2689]], "relaxed_in": "r²SCAN+rVV10", "starting_structure": "a calculated one from the Open Quantum Materials Database"}, "ground_state": {"method": "r²SCAN+rVV10", "program": "dft", "energy_above_hull_meV_per_atom": 12, "magnetic_order": "none"}, "notes_on_the_results": {"notes": ["By Löwdin's projections, Cl1's p orbital along the axis of Vzz holds 1.67 electrons, and the two across it 1.93 each on average; Cl2's p orbital along the axis of Vzz holds 1.65 electrons, and the two across it 1.92 each on average; Cl3's p orbital along the axis of Vzz holds 1.65 electrons, and the two across it 1.92 each on average. These counts move charge from anions to cations, so they compare only between sites with like neighbours, and to about 0.03 electron. In our tests such counts followed large changes of a gradient, but not always those of about 10%.", "Where the asymmetry is near 1, Vzz's sign and axis say little.", "The remaining notes are on the crystal's structure and ground state.", "The crystal lies 12 meV per atom above another structure of this formula, one built by analogy with a form of RbBeCl₃, in space group P-1."]}, "run_times": {"this_property": ["r²SCAN+rVV10 single point with electric field gradients (20 atoms, 72 k-points): 23 s on 16 vCPUs (Intel Xeon).", "r²SCAN+rVV10 single point (20 atoms, 72 k-points): 28 s on 16 vCPUs (Intel Xeon).", "Together these used 14 vCPU-minutes."]}}